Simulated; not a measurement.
{"formula": "ZnIn4Ga", "space_group": "I422", "property": "surface energy and work function", "of": {"face": "(1 1 0)", "terminations": ["half a plane of In, with In at 1.55 Å beneath it as cut", "half a plane of In, with In at 1.55 Å beneath it as cut"]}, "method": {"name": "r²SCAN on a slab", "program": "dft", "known_error": "In our r²SCAN tests, work functions were 0.2 eV too low on average and up to 0.7 (37 faces of 16 crystals), and five elements' mean surface energies within 21% of measurement; compounds' are untested."}, "notes": ["The surface stress is rough: in our test on one face of a metal, it went from 0.8 to 1.9 N/m with the mesh and the thickness.", "The cut leaves half of one plane on each side, and a face that ends in a whole plane can have very different values.", "The cut breaks 21.7 In–In (3.09 to 3.54 Å), 7.2 In–Ga (3.00 Å) and 7.2 Zn–In (3.00 Å) bonds per nm², for the two new faces together.", "The slab's two sides end in the same planes, but their atoms may lie differently, so its energy and stress are their means, and any pair of numbers has one for each.", "The slab is bare and stoichiometric. A learned potential (PET-OMat) chose its cut and starting positions, from which r²SCAN relaxed it, with its middle held. A reconstruction may have been missed, and no other thickness was tried."], "values": {"mean_surface_energy_J_per_m2": 0.45, "work_function_eV": [4.03, 4.03], "mean_tensile_surface_stress_averaged_over_directions_N_per_m": 0.8, "outer_atoms_move_out_from_slab_middle_A": [{"In": -0.23}, {"In": -0.24}]}, "structure": {"cell": {"a": 7.047, "c": 5.557}, "sites": [["Zn", "2a", 0, 0, 0], ["In", "8j", 0.1552, 0.6552, 0.25], ["Ga", "2b", 0, 0, 0.5]], "relaxed_in": "r²SCAN", "starting_structure": "a calculated one from the Alexandria database", "slab": {"atoms": 36, "thickness_A": 14.9, "surface_cell": {"a": 5.71, "b": 9.71, "gamma": 88.3}}}, "ground_state": {"method": "r²SCAN", "program": "dft", "energy_above_hull_meV_per_atom": 59, "magnetic_order": "none"}, "notes_on_the_results": {"notes": ["Another cut of this face gives 0.4 J/m², as the mean of its two sides.", "Another cut of this face gives 0.45 J/m²."]}, "run_times": {"this_property": ["The learned potential PET-OMat, first guess at the structure, which DFT may not use (6 atoms): 13 s on 4 vCPUs (AMD EPYC).", "The learned potential PET-OMat, screening and relaxations of candidate slabs, 3 runs (at most 112 atoms): from 54 s (1 face) to 4.8 min (13 faces) on 16 vCPUs (AMD EPYC), summing to 6.6 min.", "r²SCAN relaxation in a fixed cell, 8 runs (cell with vacuum): from 59 s (18 atoms, 49 k-points, 4 steps) to 4.8 min (48 atoms, 30 k-points, 6 steps) on 16 vCPUs, summing to 18 min.", "r²SCAN single point, 13 runs: from 55 s (18 atoms, 100 k-points, cell with vacuum) to 3.7 min (48 atoms, 50 k-points, cell with vacuum) on 16 vCPUs, summing to 25 min.", "r²SCAN single point, 3 runs (6 atoms): from 1.8 min (1,400 k-points) to 2.8 min (1,520 k-points) on 4 vCPUs (Intel Xeon), summing to 6.4 min.", "Together these used 14 vCPU-hours.", "These runs were for 8 cuts of its faces together."]}}